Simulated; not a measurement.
{"molecule": "Cu(OH)2", "what": "The cross section and rate for the ionisation of dihydroxocopper by electrons, with its polarisability, in the gas", "formula": "H2CuO2", "ligands": {"OH": "hydroxo"}, "about": "Each species is calculated as one molecule in vacuum, in its lowest form found. Molecules are chosen to fill series, and some have never been made.", "series": ["The ions of M(OH)2, in the gas", "The ions of Cu(OH)X, in the gas", "The ions of CuX2, in the gas", "The ions of CuCp₂₋ₙ(OH)ₙ, in the gas", "The ions of CuF₂₋ₙ(OH)ₙ, in the gas", "The ions of CuCl₂₋ₙ(OH)ₙ, in the gas", "The ions of Cu(OH)₂₋ₙ(Me-amd)ₙ, in the gas", "The ions of Cu(OH)₂₋ₙ(dmap)ₙ, in the gas"], "method": {"structure": "The lowest form found of the neutral, a doublet, from starts that the learned potential OrbMol-v2 proposed. It was relaxed in ωB97X-D3(BJ), in PySCF.", "cross_section": "The binary-encounter-Bethe (BEB) model of Kim and Rudd (Phys. Rev. A 50, 3954), a formula with no fitted constant, on the binding and kinetic energies of Hartree–Fock orbitals from PySCF 2.15.1. Those are in def2-TZVP. The level with the largest share (56%) of the orbital that ωB97X-D3(BJ)'s ion lacks is moved to ωB97M-V's vertical ionisation energy, as is any that lies above that, and the others keep Hartree–Fock's energies, which are often too deep. The rates depend strongly on those levels, so they're rougher than the peak. It's the total over all the ions that a collision gives, but leaves out excitation followed by autoionisation. Orbitals of like energies are listed together. Atoms beyond Ne have that basis uncontracted, and SBKJC core potentials, after Huo and Kim (Chem. Phys. Lett. 319, 576). Ionisation from those cores is left out.", "on_G₀W₀'s_levels": "The same sum, on ωB97X-D3(BJ)'s orbitals in that basis, with their binding energies from PySCF's G₀W₀ (density-fitted, by analytic continuation), and with no level moved. Each estimates a band of the photoelectron spectrum, without spin–orbit coupling, though beyond about 20 eV a real band often breaks up into satellites. Levels that DFT puts deeper than 40 eV only keep DFT's energies, and are marked so. A level's make-up is Löwdin's, in the free atoms' orbitals. Each spin has levels of its own, which only roughly stand for the ion's multiplets.", "dipole_and_polarisability": "ωB97M-V without its VV10 term, in PySCF, with all electrons in x2c-TZVPPall and diffuse functions. The polarisability is the electronic part alone, from the dipole in small static fields."}, "checks_against_measurements": ["On 1 measured peak cross section of a transition metal's compound, BEB on Hartree–Fock's levels is off by 0.30 Å² (2.0%), but that is too few to judge. BEB on G₀W₀'s levels is off by 9.7%.", "The rates, and the cross sections away from the peak, aren't checked.", "On 23 measured first photoelectron bands of transition metals' compounds (mostly closed shells), G₀W₀ is off by a mean of 0.25 eV (2.6%) and at most 0.7 eV, which passes the limit of 5% that was set beforehand. Their deeper levels aren't checked.", "On 16 measured polarisabilities (of hydrides, halides, three metallocenes and OsO4), ωB97M-V is off by a mean of 0.31 Å³ (3.6%), which passes the limit of 6% that was set beforehand, as do its trends. It had no case like this one, so this counts as unchecked."], "doubts": ["Some of these results are doubtful; see the notes after them."], "vertical_ionisation_energy_eV": {"ωB97M-V": 10.53, "PBE0-D3(BJ)": 10.46, "r²SCAN-D4": 10.32, "B2GP-PLYP-D3(BJ)": 10.01, "CCSD(T)": 10.54}, "Hartree–Fock_orbitals_[binding_eV,kinetic_eV,electrons]": [[12.7, 55.2, 1], [12.7, 71.7, 1, "moved to the ionisation energy"], [12.9, 59.3, 1], [13.1, 78.1, 2], [13.3, 59.1, 3], [15.8, 127.3, 1], [16.2, 107.0, 1], [17.1, 53.0, 2], [19.0, 246.4, 1], [19.3, 269.6, 1], [19.8, 242.8, 1], [20.6, 267.8, 2], [21.0, 259.6, 1], [21.2, 209.2, 1], [21.9, 221.0, 1], [23.3, 274.5, 1], [34.8, 74.1, 4], [95.9, 138.3, 2], [98.2, 138.4, 2], [101.1, 139.8, 2], [145.8, 72.6, 1], [149.0, 73.1, 1], [558.6, 794.5, 4]], "BEB_cross_section_Å²": {"12 eV": 0.0504, "15 eV": 0.46, "20 eV": 1.53, "30 eV": 3.38, "50 eV": 5.26, "70 eV": 5.99, "100 eV": 6.26, "200 eV": 5.69, "500 eV": 3.83, "1000 eV": 2.48}, "its_peak": {"eV": 105, "Å²": 6.27}, "BEB_rate_coefficient_for_Maxwellian_electrons_m³_per_s": {"kT = 2 eV": {"value": 6.3e-17, "with_the_methods'_highest_and_lowest_ionisation_energies": [6.3e-17, 7.2e-17]}, "kT = 3 eV": {"value": 6.7e-16, "with_the_methods'_highest_and_lowest_ionisation_energies": [6.7e-16, 7.2e-16]}, "kT = 5 eV": {"value": 5.4e-15, "with_the_methods'_highest_and_lowest_ionisation_energies": [5.4e-15, 5.6e-15]}, "kT = 10 eV": {"value": 3.3e-14, "with_the_methods'_highest_and_lowest_ionisation_energies": [3.3e-14, 3.4e-14]}}, "on_G₀W₀'s_levels": {"G₀W₀_levels_[binding_eV,kinetic_eV,electrons,make-up]": [[10.8, 55.7, 1, "97% O 2p"], [11.0, 128.9, 1, "53% O 2p, 31% Cu 3d"], [11.2, 105.7, 1, "88% O 2p"], [11.3, 123.0, 1, "58% O 2p, 27% Cu 3d"], [12.0, 216.8, 1, "68% Cu 3d"], [12.1, 116.4, 1, "60% O 2p, 39% Cu 3d"], [12.2, 61.5, 3, "98% O 2p"], [12.6, 212.1, 1, "65% Cu 3d, 21% O 2p"], [13.1, 264.8, 2, "98% Cu 3d"], [13.7, 270.0, 2, "99% Cu 3d"], [14.2, 185.4, 1, "65% Cu 3d, 30% O 2p"], [14.6, 196.5, 1, "70% Cu 3d, 27% O 2p"], [15.0, 239.0, 1, "88% Cu 3d"], [16.2, 56.2, 2, "77% O 2p"], [17.4, 102.6, 2, "56% O 2p, 29% Cu 3d"], [30.1, 74.9, 3, "78% O 2s"], [30.6, 75.3, 1, "75% O 2s"], [81.8, 137.7, 4, "100% Cu 3p", "DFT's"], [83.4, 138.4, 2, "100% Cu 3p", "DFT's"], [126.3, 72.3, 2, "99% Cu 3s", "DFT's"], [522.9, 793.9, 4, "100% O 1s", "DFT's"]], "BEB_cross_section_Å²": {"12 eV": 0.0955, "15 eV": 0.794, "20 eV": 2.19, "30 eV": 4.26, "50 eV": 6.39, "70 eV": 7.21, "100 eV": 7.55, "200 eV": 6.93, "500 eV": 4.73, "1000 eV": 3.08}, "its_peak": {"eV": 107, "Å²": 7.56}, "BEB_rate_coefficient_for_Maxwellian_electrons_m³_per_s": {"kT = 2 eV": 1.1e-16, "kT = 3 eV": 1e-15, "kT = 5 eV": 7.6e-15, "kT = 10 eV": 4.3e-14}, "agreement": "Its first level, at 10.82 eV, is 3% above ωB97M-V's vertical ionisation energy. Its peak is 21% above that on Hartree–Fock's levels, and its rate at kT = 3 eV is 56% above theirs."}, "in_ωB97M-V": {"dipole_moment_D": 0.0, "mean_polarisability_Å³": 6.39}, "atoms_in_ωB97X-D3(BJ)_Å": "Cu 0.000 0.000 0.000; O 1.674 0.292 0.385; H 2.296 -0.425 0.231; O -1.674 -0.293 -0.383; H -2.297 0.423 -0.228", "notes_on_the_results": {"doubts": ["In ωB97M-V, Cu(OH)2⁺ at the neutral's structure is a mixture of spins (⟨S²⟩ is 0.86, against 0.00 for a pure singlet), and no energy is corrected for that."]}, "run_times": ["ωB97X-D3(BJ) relaxations of a neutral species, with its vibrations, and its single points in four functionals and with spin–orbit coupling, and its ions at that structure, its Hartree–Fock orbitals and its dipole in small fields, in PySCF (5 atoms): 500 s on 4 vCPUs (AMD EPYC).", "ωB97X-D3(BJ) single points of a neutral and its cation, with the neutral's Hartree–Fock orbitals and G0W0 levels, in PySCF (5 atoms): 121 s on 4 vCPUs (Intel Xeon)."]}